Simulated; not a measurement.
{"formula": "GdTl3", "space_group": "Pm-3m", "property": "surface energy and work function", "of": {"face": "(1 1 0)", "terminations": ["2 Tl, with GdTl at 1.68 Å beneath it as cut", "GdTl, with 2 Tl at 1.68 Å beneath it as cut"]}, "method": {"name": "r²SCAN on a slab", "program": "dft", "known_error": "In our r²SCAN tests on four faces of Fe and Ni, work functions were 0.25 to 1.0 eV too low, and Fe's mean surface energy matched measurement; other magnets' are untested."}, "notes": ["The slab was started in the crystal's magnetic order, and no other was tried at the face.", "The surface stress is rough: in our test on one face of a metal, it went from 0.8 to 1.9 N/m with the mesh and the thickness.", "The moments are sizes, for each element's outermost atoms, however deep those lie. Each is within a sphere whose radius is about 0.4 of its atom's shortest bond, so a change in that bond at the face changes the value by that alone.", "The cut breaks 18.8 Gd–Tl (3.36 Å) and 18.8 Tl–Tl (3.36 Å) bonds per nm², for the two new faces together.", "The slab's two sides differ, so its energy and stress are their means, and any pair of numbers is in the order of the terminations.", "The slab is bare and stoichiometric. A learned potential (PET-OMat, with Tb for Gd) chose its cut and starting positions, from which r²SCAN relaxed it, with its middle held. A reconstruction may have been missed, and no other thickness was tried.", "The values leave out spin–orbit coupling.", "The remaining notes are on the crystal's structure and ground state.", "r²SCAN can choose the wrong magnetic order in a metal."], "values": {"mean_surface_energy_J_per_m2": 0.72, "work_function_eV": [3.85, 3.35], "mean_tensile_surface_stress_averaged_over_directions_N_per_m": 0.9, "outer_atoms_move_out_from_slab_middle_A": [{"Tl": -0.01}, {"Gd": -0.27, "Tl": 0.24}], "moment_within_spheres_of_topmost_atoms_μB": [{"Gd": 7.24}, {"Gd": 7.26}], "their_moment_within_spheres_in_the_crystal_μB": [{"Gd": 7.23}, {"Gd": 7.23}]}, "structure": {"cell": {"a": 4.749}, "sites": [["Gd", "1a", 0, 0, 0], ["Tl", "3c", 0, 0.5, 0.5]], "relaxed_in": "r²SCAN", "starting_structure": "a measured one from the Crystallography Open Database", "slab": {"atoms": 16, "thickness_A": 13.4, "surface_cell": {"a": 4.75, "b": 6.72, "gamma": 90.0}}}, "ground_state": {"method": "r²SCAN", "program": "dft", "energy_above_hull_meV_per_atom": 0, "magnetic_order": "antiferromagnetic"}, "notes_on_the_results": {"notes": ["Another cut of this face gives 0.71 J/m²."]}, "run_times": {"this_property": ["The learned potential PET-OMat, first guess at the structure, which DFT may not use (8 atoms): 6 s on 4 vCPUs (Intel Xeon).", "The learned potential PET-OMat, screening and relaxations of candidate slabs, 3 runs (at most 96 atoms): from 29 s (1 face) to 73 s (9 faces) on 16 vCPUs, summing to 2.3 min.", "r²SCAN relaxation in a fixed cell, 4 runs (spin-polarised, cell with vacuum): from 59 s (16 atoms, 48 k-points, 5 steps) to 4.0 min (32 atoms, 24 k-points, 5 steps) on 16 vCPUs (Intel Xeon), summing to 7.5 min.", "r²SCAN single point, 8 runs (spin-polarised): from 18 s (8 atoms, 1,134 k-points) to 2.8 min (32 atoms, 54 k-points, cell with vacuum) on 16 vCPUs (Intel Xeon), summing to 9.0 min.", "Together these used 5.0 vCPU-hours.", "These runs were for 4 cuts of its faces together."]}}